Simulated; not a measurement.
{"formula": "GaS", "space_group": "P6_3/mmc", "property": "the elastic constants, and the bulk, shear and Young's moduli", "method": {"name": "small strains, starting from the crystal as relaxed in BEEF-vdW", "program": "VASP 6.6.1", "run_in": "BEEF-vdW", "as_run": ["VASP strained the relaxed crystal, in BEEF-vdW."], "by_quantity": ["bulk modulus: BEEF-vdW, Hill's mean"], "in_general": "The cell is strained slightly along each independent direction, its atoms are relaxed, and the elastic constants are read from the stresses, in the ground state's own method and magnetic order. The moduli are Hill's means for a dense polycrystal at 0 K. They say how a perfect crystal gives at first, and nothing of when it yields or breaks. Our DFT code, VASP or ABINIT gives the forces and stresses, and our own scripts fit the constants to them. Outside our DFT code they also relax the atoms, and they correct VASP's stress for its cutoff."}, "notes": ["VASP strained the relaxed crystal, in BEEF-vdW."], "caution": "Some of these results are doubtful; see the notes after them.", "structure": {"cell": {"a": 3.658, "c": 16.465}, "sites": [["Ga", "4f", "1/3", "2/3", 0.1744], ["S", "4f", "1/3", "2/3", 0.6088]], "relaxed_in": "BEEF-vdW", "starting_structure": "a measured one from the Crystallography Open Database"}, "values": {"bulk_modulus_in_GPa": 26, "shear_modulus_in_GPa": 14, "Young's_modulus_in_GPa": 37}, "notes_on_the_results": {"notes": ["Elastic constants in GPa (atoms relaxed under strains of about 1%, x along a and y in the plane of a and b): C₁₁ = 98.0, C₁₂ = 23.2, C₁₃ = 4.9, C₃₃ = 26.5, C₄₄ = 3.5.", "A polycrystal, by Hill's mean: bulk modulus 26.3 GPa, shear modulus 14.5 GPa, Young's modulus 36.6 GPa, Poisson's ratio 0.27. The crystal is so anisotropic that the mean is only a rough guide, since Reuss's and Voigt's bounds put the bulk modulus between 20.5 and 32.1 GPa and the shear modulus between 7.4 and 21.5 GPa."]}, "run_times": {"this_calculation": ["The learned potential PET-OMat, finite-difference Hessian to precondition DFT's relaxation, 5 runs (8 atoms): 9 to 12 s each on 4 vCPUs (AMD EPYC), summing to 53 s.", "VASP, BEEF-vdW relaxation in a fixed cell for the elastic constants, 5 runs (8 atoms, 128 k-points): from 81 s (2 steps) to 4.5 min (3 steps) on 16 vCPUs, summing to 13 min.", "Together these used 3.5 vCPU-hours."]}}